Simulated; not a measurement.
{"formula": "NaAlP2S6", "space_group": "Fdd2", "property": "Bader charges", "method": {"name": "r²SCAN, with Bader's analysis of the density", "program": "our DFT code", "known_error": "In our tests on over 100 crystals, our DFT code's and VASP's mean charges of an element differed by 0.01 e in the median, and by about 0.3 e at most, in perchlorates, where our DFT code's match a calculation with all the electrons."}, "notes": ["A Bader charge is not an oxidation state: in a salt it's usually smaller, and in an alloy it also counts how the atoms share the space.", "Our own script averages the atoms' charges, and gives any maximum of the density on a bond between two like atoms of a non-metal or metalloid to those atoms.", "The remaining notes are on the crystal's structure and ground state.", "The gap in r²SCAN is typically 20 to 30% too narrow, by our tests."], "values": {"mean_charges_e": {"Na": 0.87, "Al": 2.36, "P": 1.31, "S": -0.97}, "mean_basin_volumes_Å3": {"Na": 9.8, "Al": 4.8, "P": 11.0, "S": 32.4}}, "structure": {"cell": {"a": 8.198, "b": 11.026, "c": 20.862}, "sites": [["Na", "8a", 0, 0, 0], ["Al", "8a", 0, 0, 0.3361], ["P", "16b", 0.1102, 0.4409, 0.6758], ["S", "16b", 0.0038, 0.2786, 0.8487], ["S", "16b", 0.03, 0.2392, 0.5099], ["S", "16b", 0.034, 0.267, 0.668]], "relaxed_in": "r²SCAN", "starting_structure": "a calculated one from the Materials Project"}, "ground_state": {"method": "r²SCAN", "program": "our DFT code", "energy_above_hull_meV_per_atom": 0, "magnetic_order": "none"}, "run_times": {"this_property": ["Our DFT code, r²SCAN single point with Bader charges (20 atoms, 96 k-points): 61 s on 4 vCPUs (AMD EPYC)."]}}